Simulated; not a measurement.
{"material": "amorphous SiO₂/largely crystalline HfO₂ with an oxide layer of 75% Ti and 25% Be", "family": "dipole layers between amorphous silica and largely crystalline hafnia", "design": {"dopant": "Ti", "codopant": "Be", "share": 25}, "added_cations_1e14_per_cm2": {"Be": 1.81, "Ti": 5.44}, "method": "Learned potentials made this structure. NEP89 quenched the two films, and PET-MAD relaxed them, and then, with every mass set to 25 u, melted the middle of the stack at 5000 K, held it at 3200 K for 4.5 ps, cooled it to 1400 K in 9 ps and then to 100 K, and relaxed it. r²SCAN at 500 eV (PAW, Γ point, dipole correction) then relaxed it for up to 12 steps, towards 0.12 eV/Å. Atoms tagged 0 stayed where the potentials put them, and those tagged 2 moved as one body. The undoped stacks' and crystalline oxides' values were calculated beforehand in the DFT code, with the same PAW files. A threshold shift is the vacuum step of a blank, which is the same stack with a layer of HfO₂, less this stack's.", "check_against_measurements": "This method missed its check: for six elements, differences between mean shifts were 0.32 V off, where 0.25 was allowed and predicting no change gives 0.44. That supports a large change's direction, and not its size. The other quantities are unchecked. No measured shift was compared for Be. Measured with Ti alone, in other stacks: about +0.25 V for 1 nm of its oxide (Maeng et al., Applied Physics Letters 96, 082905, 2010).", "limits": "There is no silicon channel, gate metal or fixed charge, and the layer was put at the interface by hand. The potentials have no explicit long-range electrostatics. PET-MAD's energies favour large dipoles more than r²SCAN's do, so it probably exaggerates differences between layers. The slab's free faces can set its gap. The melt's height is fixed by an assumed volume for each oxide, which the added thickness mostly repeats.", "note": "This is one small glass. Its step scatters from glass to glass by 0.6 to 1.2 V, depending on the layer, so only the mean of many is a prediction. A state's shares are as the DFT code divides it among the atoms, and another division would give other shares.", "zero_of_the_shifts": "The blank only adds HfO₂ to HfO₂, which should shift nothing, yet its vacuum step lies 0.26 ± 0.05 V from that of the stack with no layer, for an unknown cause. So the zero of these shifts is unsure by about that much, and those from the blank were mostly more negative than the measured ones. This layer's mean shift is negative from the blank and positive from the stack with no layer, so the calculation doesn't show which way it moves a threshold.", "threshold_shift_of_all_cells_V": {"mean": -0.066, "standard_error": 0.066, "cells": 126, "mean_from_the_stack_with_no_layer": 0.199}, "r2SCAN": {"vacuum_step_hafnia_less_silica_eV": -0.293, "slab_gap_eV": 3.163, "highest_filled_state_shares": {"O": 0.94, "Si": 0.0, "Hf": 0.05, "Ti": 0.01, "Be": 0.0}, "lowest_empty_state_shares": {"O": 0.23, "Si": 0.0, "Hf": 0.03, "Ti": 0.74, "Be": 0.0}, "threshold_shift_V": -0.161, "largest_force_left_eV_per_angstrom": 0.065, "dopants": {"Be": {"effective_coordination_number": 2.91, "oxygen_bond_angstrom": 1.568, "share_of_its_oxygens_on_Si": 0.5, "share_of_its_oxygens_on_Hf": 0.67}, "Ti": {"effective_coordination_number": 4.25, "oxygen_bond_angstrom": 1.858, "share_of_its_oxygens_on_Si": 0.41, "share_of_its_oxygens_on_Hf": 0.64}}, "Si_O_Si_bridges": 41, "oxygens_on_one_Si": 14, "O_O_bonds": 0}, "structure_from_the_learned_potentials": {"cell_angstrom": [10.5, 10.5, 29.0], "elements": "O O Si Si Si O O O Si O O Si O O Si O Si O Si Si O O O O O Si O Si O O O O Si O Si Si O O Si O O O O Si O O O O O O Si O O Si O O O O O O Si O Si O Si Si O O O Si Si O O O O O O O Hf O O Hf O Hf O Hf Hf O Hf O Hf Hf O O Hf O O O Hf O O O O O O Hf O O Hf O O Hf O O Hf O Hf O Hf O Hf Hf Hf O Hf O Hf O O O Hf O O O O O O O O O Hf O O Hf O O O O O Ti O Ti Ti O O Ti O Be O Be Ti Ti O O O O", "tags": "1110001110011001101110100001111000000010001001111010111100111110101110002211112111212211122112112221222112211121111121111221221112121211221111121111111111111111111111", "positions_angstrom": [[7.057, 0.62, 13.107], [1.848, 10.213, 12.948], [0.724, 6.457, 11.181], [5.177, 0.056, 7.066], [10.236, 8.836, 7.452], [8.065, 0.122, 8.766], [7.628, 3.314, 9.618], [1.477, 10.31, 10.472], [8.481, 10.393, 12.875], [1.141, 4.42, 7.846], [4.697, 5.555, 5.886], [0.871, 3.447, 11.218], [9.532, 8.266, 15.812], [2.021, 5.082, 5.481], [1.091, 3.98, 6.28], [5.655, 9.387, 10.888], [5.935, 1.006, 14.202], [6.965, 6.523, 7.029], [8.893, 9.769, 9.906], [4.849, 5.165, 9.709], [1.14, 6.378, 9.617], [5.476, 10.496, 8.629], [7.952, 6.334, 9.438], [4.266, 1.364, 6.667], [8.49, 2.088, 7.037], [3.159, 6.142, 6.012], [2.283, 10.496, 5.696], [5.308, 0.308, 10.191], [9.647, 6.384, 11.36], [1.868, 2.536, 10.335], [5.019, 6.713, 10.328], [9.384, 10.019, 6.656], [2.674, 8.983, 6.21], [4.204, 9.258, 6.787], [2.622, 1.268, 6.68], [8.585, 3.684, 6.693], [8.774, 4.814, 7.873], [2.877, 6.382, 7.599], [2.313, 1.053, 9.858], [6.706, 0.15, 6.46], [2.934, 7.616, 5.328], [1.292, 8.655, 7.041], [4.793, 3.94, 18.956], [8.154, 0.487, 7.188], [1.854, 2.555, 6.101], [8.135, 8.487, 10.543], [3.251, 4.846, 9.564], [5.945, 1.636, 17.89], [5.378, 4.077, 10.768], [9.471, 7.399, 7.26], [6.66, 3.055, 10.846], [7.084, 4.106, 6.102], [5.033, 10.239, 14.705], [8.122, 8.227, 15.01], [6.212, 1.502, 10.762], [1.275, 5.02, 11.882], [10.009, 3.853, 5.847], [5.543, 4.683, 8.25], [6.645, 1.423, 15.611], [1.025, 7.908, 11.823], [8.211, 6.932, 10.92], [7.265, 6.282, 12.033], [1.938, 9.26, 11.647], [2.164, 1.002, 8.239], [4.834, 8.045, 11.348], [2.068, 5.464, 8.662], [2.891, 4.596, 14.447], [3.802, 0.838, 10.402], [9.643, 0.578, 13.756], [8.352, 6.4, 7.892], [6.032, 5.204, 6.776], [10.206, 9.215, 9.033], [9.437, 3.242, 22.028], [1.931, 10.102, 21.409], [10.093, 1.587, 20.169], [7.365, 3.462, 12.263], [7.996, 6.565, 17.883], [1.91, 2.704, 17.724], [3.374, 8.503, 21.857], [1.316, 0.038, 18.264], [7.608, 4.379, 19.98], [5.713, 10.304, 16.924], [10.016, 8.586, 23.672], [5.851, 3.526, 20.666], [1.962, 1.507, 23.334], [3.143, 1.466, 21.671], [2.731, 9.111, 17.939], [3.182, 7.856, 19.563], [3.882, 2.191, 18.322], [4.191, 3.284, 21.824], [8.748, 1.323, 21.823], [10.088, 10.102, 19.324], [0.406, 8.244, 18.959], [6.872, 4.658, 22.568], [5.947, 10.462, 20.8], [2.456, 1.882, 19.863], [9.828, 6.936, 21.786], [7.274, 7.649, 23.599], [5.999, 6.522, 22.647], [2.937, 7.82, 14.422], [9.942, 10.077, 21.532], [1.567, 3.458, 21.534], [2.043, 8.554, 23.488], [7.002, 1.869, 21.042], [3.306, 8.547, 11.189], [0.688, 6.829, 23.247], [1.785, 6.718, 21.549], [6.253, 4.554, 14.549], [6.959, 7.669, 19.293], [2.257, 5.069, 19.748], [1.954, 4.933, 23.557], [0.427, 1.45, 16.948], [9.359, 0.401, 17.698], [5.173, 7.863, 12.917], [0.717, 4.234, 14.114], [8.379, 8.931, 19.948], [8.782, 5.146, 21.788], [4.793, 1.518, 20.158], [0.876, 3.096, 19.54], [0.519, 2.627, 15.187], [0.744, 6.507, 19.759], [3.085, 5.079, 21.848], [0.574, 3.291, 23.228], [5.579, 6.698, 18.059], [8.444, 8.445, 22.194], [9.958, 1.326, 23.516], [6.536, 5.91, 16.335], [10.066, 4.894, 20.127], [0.0, 5.823, 17.889], [7.441, 10.239, 22.192], [4.005, 5.84, 18.883], [9.978, 5.116, 23.569], [4.673, 3.167, 16.323], [5.458, 8.294, 21.41], [7.477, 6.798, 21.108], [3.072, 5.594, 17.171], [4.004, 6.669, 22.909], [4.37, 10.426, 22.095], [6.909, 8.787, 15.942], [4.795, 6.46, 15.392], [8.711, 4.616, 18.338], [6.026, 9.485, 18.919], [3.817, 0.325, 17.63], [0.75, 10.176, 23.122], [4.897, 5.586, 20.832], [4.925, 2.201, 13.7], [7.208, 4.086, 17.017], [4.295, 8.723, 16.646], [7.739, 6.625, 14.866], [2.832, 6.267, 15.526], [10.124, 3.782, 10.317], [0.184, 7.102, 16.571], [7.633, 4.943, 13.283], [9.328, 4.656, 13.769], [0.843, 5.968, 15.246], [4.596, 8.287, 14.67], [9.925, 3.099, 17.986], [6.331, 2.607, 16.73], [9.034, 0.085, 11.32], [8.908, 4.002, 9.501], [4.586, 3.716, 14.663], [0.877, 0.941, 13.947], [8.296, 8.889, 13.52], [1.258, 0.268, 15.53], [0.86, 2.697, 12.67], [1.808, 7.817, 16.706]]}, "structure_after_r2SCAN": {"cell_angstrom": [10.5, 10.5, 29.0], "elements": "O O Si Si Si O O O Si O O Si O O Si O Si O Si Si O O O O O Si O Si O O O O Si O Si Si O O Si O O O O Si O O O O O O Si O O Si O O O O O O Si O Si O Si Si O O O Si Si O O O O O O O Hf O O Hf O Hf O Hf Hf O Hf O Hf Hf O O Hf O O O Hf O O O O O O Hf O O Hf O O Hf O O Hf O Hf O Hf O Hf Hf Hf O Hf O Hf O O O Hf O O O O O O O O O Hf O O Hf O O O O O Ti O Ti Ti O O Ti O Be O Be Ti Ti O O O O", "tags": "1110001110011001101110100001111000000010001001111010111100111110101110002211112111212211122112112221222112211121111121111221221112121211221111121111111111111111111111", "positions_angstrom": [[7.112, 0.534, 13.026], [1.937, 10.194, 12.891], [0.737, 6.446, 11.171], [5.177, 0.056, 7.066], [10.236, 8.836, 7.452], [8.065, 0.122, 8.766], [7.621, 3.317, 9.582], [1.514, 10.26, 10.429], [8.555, 10.347, 12.84], [1.141, 4.42, 7.846], [4.697, 5.555, 5.886], [0.873, 3.427, 11.178], [9.642, 8.224, 15.719], [2.021, 5.082, 5.481], [1.091, 3.98, 6.28], [5.659, 9.378, 10.859], [6.002, 0.947, 14.12], [6.965, 6.523, 7.029], [8.9, 9.765, 9.895], [4.855, 5.144, 9.705], [1.138, 6.386, 9.602], [5.476, 10.496, 8.629], [7.97, 6.335, 9.434], [4.266, 1.364, 6.667], [8.49, 2.088, 7.037], [3.159, 6.142, 6.012], [2.283, 10.496, 5.696], [5.311, 0.303, 10.188], [9.663, 6.388, 11.35], [1.86, 2.519, 10.288], [5.054, 6.691, 10.286], [9.384, 10.019, 6.656], [2.674, 8.983, 6.21], [4.204, 9.258, 6.787], [2.622, 1.268, 6.68], [8.585, 3.684, 6.693], [8.774, 4.814, 7.873], [2.877, 6.382, 7.599], [2.325, 1.034, 9.852], [6.706, 0.15, 6.46], [2.934, 7.616, 5.328], [1.292, 8.655, 7.041], [4.906, 3.855, 18.852], [8.154, 0.487, 7.188], [1.854, 2.555, 6.101], [8.135, 8.487, 10.534], [3.25, 4.841, 9.563], [6.06, 1.571, 17.788], [5.375, 4.047, 10.762], [9.471, 7.399, 7.26], [6.67, 3.038, 10.82], [7.084, 4.106, 6.102], [5.104, 10.188, 14.638], [8.233, 8.162, 14.922], [6.238, 1.485, 10.737], [1.292, 4.998, 11.842], [10.009, 3.853, 5.847], [5.543, 4.683, 8.25], [6.738, 1.374, 15.505], [1.057, 7.886, 11.824], [8.226, 6.933, 10.915], [7.286, 6.236, 12.0], [1.983, 9.22, 11.61], [2.164, 1.002, 8.239], [4.868, 8.018, 11.302], [2.068, 5.464, 8.662], [2.982, 4.534, 14.354], [3.813, 0.845, 10.409], [9.683, 0.545, 13.753], [8.352, 6.4, 7.892], [6.032, 5.204, 6.776], [10.206, 9.215, 9.033], [9.586, 3.148, 21.915], [2.08, 10.009, 21.296], [10.253, 1.493, 20.06], [7.415, 3.42, 12.217], [8.119, 6.487, 17.757], [2.023, 2.618, 17.624], [3.522, 8.409, 21.745], [1.443, -0.028, 18.16], [7.738, 4.293, 19.86], [5.825, 10.237, 16.842], [10.164, 8.492, 23.56], [5.994, 3.428, 20.551], [2.11, 1.414, 23.221], [3.291, 1.372, 21.558], [2.835, 9.024, 17.855], [3.338, 7.77, 19.468], [3.997, 2.103, 18.224], [4.34, 3.191, 21.711], [8.897, 1.23, 21.711], [10.24, 10.011, 19.224], [0.622, 8.166, 18.837], [7.021, 4.565, 22.456], [6.092, 10.384, 20.697], [2.596, 1.808, 19.759], [9.976, 6.842, 21.674], [7.423, 7.555, 23.486], [6.148, 6.429, 22.535], [3.03, 7.756, 14.315], [10.091, 9.984, 21.42], [1.715, 3.364, 21.422], [2.191, 8.46, 23.375], [7.144, 1.775, 20.936], [3.332, 8.484, 11.138], [0.837, 6.735, 23.135], [1.934, 6.624, 21.436], [6.336, 4.501, 14.482], [7.091, 7.585, 19.193], [2.384, 4.984, 19.635], [2.103, 4.84, 23.444], [0.53, 1.379, 16.865], [9.478, 0.319, 17.628], [5.254, 7.825, 12.85], [0.806, 4.178, 14.063], [8.554, 8.801, 19.811], [8.93, 5.052, 21.676], [4.935, 1.42, 20.044], [1.01, 3.021, 19.443], [0.621, 2.573, 15.122], [0.875, 6.418, 19.66], [3.234, 4.985, 21.736], [0.722, 3.197, 23.116], [5.703, 6.61, 17.959], [8.593, 8.352, 22.081], [10.106, 1.232, 23.403], [6.645, 5.838, 16.245], [10.195, 4.808, 20.01], [0.118, 5.764, 17.791], [7.59, 10.145, 22.079], [4.136, 5.752, 18.783], [10.127, 5.023, 23.456], [4.775, 3.105, 16.221], [5.607, 8.2, 21.298], [7.622, 6.707, 20.995], [3.178, 5.565, 17.074], [4.152, 6.576, 22.796], [4.518, 10.333, 21.983], [7.015, 8.724, 15.841], [4.897, 6.409, 15.295], [8.835, 4.536, 18.222], [6.185, 9.41, 18.808], [3.937, 0.232, 17.554], [0.898, 10.082, 23.009], [5.04, 5.504, 20.718], [5.0, 2.139, 13.598], [7.313, 4.011, 16.91], [4.402, 8.643, 16.555], [7.855, 6.561, 14.784], [2.933, 6.21, 15.421], [10.128, 3.791, 10.284], [0.297, 7.06, 16.488], [7.718, 4.9, 13.232], [9.412, 4.596, 13.716], [0.936, 5.912, 15.166], [4.683, 8.235, 14.602], [10.044, 3.027, 17.892], [6.437, 2.543, 16.627], [9.112, 0.07, 11.295], [8.902, 4.003, 9.49], [4.671, 3.651, 14.562], [0.936, 0.894, 13.884], [8.402, 8.821, 13.432], [1.358, 0.206, 15.437], [0.879, 2.658, 12.609], [1.922, 7.772, 16.572]]}, "run_times": ["melt and quench of 2 cells with the learned potential PET-MAD, 64 runs (166 atoms): 2,324 to 5,666 s each on 4 vCPUs (AMD EPYC, Intel Xeon).", "r²SCAN relaxation, 128 runs (166 atoms): 115 to 806 s each on 16 vCPUs (AMD EPYC, Intel Xeon).", "HSE06 single point, 4 runs (166 atoms): 637 to 804 s each on 16 vCPUs (AMD EPYC, Intel Xeon)."]}